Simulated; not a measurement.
{"material": "NiZn with Sn on 3 of 10 Zn sites", "family": "alloyed compounds of solder joints and wire bonds", "design": {"compound": "NiZn", "pad_additive": "none", "pad_percent": 50, "solder_additive": "Sn", "solder_percent": 30}, "formula": "Ni10Zn7Sn3", "started_from": "a measured structure of the plain compound (Metallwirtschaft, Metallwissenschaft, Metalltechnik 15, 655, 1936; Crystallography Open Database 1538139)", "space_group_of_that_start": "P4/mmm", "method": "r²SCAN, at 0 K, with the cell and atoms relaxed and without spin–orbit coupling", "check_against_measurements": {"summary": "For plain compounds the change of volume passed its check against diffraction, where differences between two missed by 1.6 percentage points (root mean square, 106 crystals), or 2.1 for those of Fe and Co (19). So did an additive's effect on it in alloys without Fe or Co, missing by 0.8 in 10 series. The heat was compared with calorimetry on 52 crystals, and on 11 additions, whose effects it missed by 3.7 kJ for each mole of atoms, against a bar of 2.5, and the energy above rivals is unchecked.", "properties": {"change of volume": {"bar": "missed, with an error in an additive's effect of 1.01 percentage points in alloys with Fe or Co, the only ones that missed, against a bar of 1 and 1.7 for predicting no change", "least_change_taken_as_resolved": "2.2 percentage points"}, "heat of reaction": {"bar": "missed, with an error in a change of 11 kJ for each mole of atoms, against a bar of 8 and 27 for predicting no change", "least_change_taken_as_resolved": "11.1 kJ/mol of atoms"}}}, "warnings": "The compound is in the lowest of the ordered structures that were tried, which isn't always the one that is known, and it may form only when hot or under pressure. Most measured compounds of Cu, Ni, Fe and Co give out more heat than is calculated, so a positive heat needn't mean that one doesn't form. The rivals are the elements and a list of binary compounds, calculated in the same way, with no solid solutions or ternary compounds. Phonons aren't tested.", "volume_change_on_forming_from_the_solid_elements_percent": -12.06, "heat_of_formation_kJ_per_mole_of_atoms": -19.44, "energy_above_its_rivals_kJ_per_mole_of_atoms": 5.59, "rivals_lowest_mixture_by_shares_of_the_atoms": {"NiSn": 0.3, "NiZn": 0.7}, "largest_move_of_an_atom_on_relaxing_angstrom": 0.12, "largest_strain_of_the_cells_shape_percent": 12.0, "passes_the_test_of_stability": false, "test_of_stability": "On relaxing, no atom moves by over 0.6 Å and the cell's shape strains by at most 12%. The crystal also lies at most 5 kJ for each mole of atoms above its rivals, or, if the compound without additives already lies above its own rivals, at most 5 kJ more than that.", "volume_cubic_angstrom_per_atom": 12.701, "density_g_per_cm3": 9.156, "structure_before_relaxing": {"cell_angstrom": [[6.2396, -3.2565, 0.0], [6.2396, 3.2565, 0.0], [-6.2396, 0.0, 6.2396]], "symbols": ["Ni", "Sn", "Ni", "Zn", "Ni", "Sn", "Ni", "Zn", "Ni", "Sn", "Ni", "Zn", "Ni", "Zn", "Ni", "Zn", "Ni", "Zn", "Ni", "Zn"], "fractional_positions": [[0.25, 0.75, 0.0], [0.2, 0.2, 0.3], [0.75, 0.25, 0.0], [0.7, 0.7, 0.3], [0.05, 0.55, 0.2], [0.0, 0.0, 0.5], [0.55, 0.05, 0.2], [0.5, 0.5, 0.5], [0.85, 0.35, 0.4], [0.8, 0.8, 0.7], [0.35, 0.85, 0.4], [0.3, 0.3, 0.7], [0.15, 0.65, 0.6], [0.1, 0.1, 0.9], [0.65, 0.15, 0.6], [0.6, 0.6, 0.9], [0.95, 0.45, 0.8], [0.9, 0.9, 0.1], [0.45, 0.95, 0.8], [0.4, 0.4, 0.1]]}, "structure_after_relaxing": {"cell_angstrom": [[6.5596, -2.8668, -0.106], [6.5596, 2.8668, -0.106], [-6.6653, 0.0, 6.8618]], "symbols": ["Ni", "Sn", "Ni", "Zn", "Ni", "Sn", "Ni", "Zn", "Ni", "Sn", "Ni", "Zn", "Ni", "Zn", "Ni", "Zn", "Ni", "Zn", "Ni", "Zn"], "fractional_positions": [[0.25686, 0.74314, -0.0], [0.20388, 0.20388, 0.30346], [0.74314, 0.25686, -0.0], [0.69881, 0.69881, 0.29339], [0.05052, 0.54886, 0.1908], [0.0, -0.0, 0.5], [0.54886, 0.05052, 0.1908], [0.5, 0.5, 0.5], [0.83316, 0.34767, 0.38288], [0.79612, 0.79612, 0.69654], [0.34767, 0.83316, 0.38288], [0.30119, 0.30119, 0.70661], [0.16684, 0.65233, 0.61712], [0.10421, 0.10421, 0.90694], [0.65233, 0.16684, 0.61712], [0.60314, 0.60314, 0.90717], [0.94948, 0.45114, 0.8092], [0.89579, 0.89579, 0.09306], [0.45114, 0.94948, 0.8092], [0.39686, 0.39686, 0.09283]]}, "additives_sites": "One ordered arrangement, the lowest that the learned potential PET-MAD found on relaxing candidates. It also gave the starting volume.", "unused_percentage": "Where the design's additive is \"none\", nothing is added, and the percentage beside it has no effect.", "run_times": ["search of arrangements with the learned potential PET-MAD (20 atoms): 54 s on 16 vCPUs (AMD EPYC).", "r²SCAN relaxation of the cell, 2 runs (20 atoms): 396 to 3,776 s each on 16 vCPUs (AMD EPYC, Intel Xeon).", "r²SCAN bands in the DFT code (20 atoms): 46 s on 16 vCPUs (AMD EPYC)."]}